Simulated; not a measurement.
{"formula": "V3Rh2Pd3", "space_group": "Immm", "property": "orbital make-up of the electronic states", "method": {"name": "r²SCAN, with Löwdin's projections of the states", "program": "our DFT code", "known_error": "In our tests on 61 crystals, our DFT code and VASP agreed within 0.05 eV on a centre and 1 point on a share nine times in ten, but another choice of orbitals often changes a share by 10 to 60% of itself, and typically moves a centre by 0.1 eV, or by 0.3 for an early metal's d and 0.7 for a metal's p."}, "notes": ["Our DFT code projects the states on free atoms' orbitals, made orthogonal by Löwdin's method, and our own script averages over energy, so counts and shares are approximate.", "A shell's centre is the mean energy of the middle 80% of its filled states, over all its element's atoms, and its marks are the means around their 10% and 90% points. Its count includes its share of the bonds, so a formally empty shell has one too.", "Energies are from the Fermi level, and states are counted down to −12 eV, or −17 for V 3d. A shell may have gaps between its marks, so its centre is a mean and needn't be a level. Weight in a distant band can pull a mark far out, and the centre too.", "Densities of states are of both spins, and are converged to about 5%, except beside narrow peaks and in dips. Those at the Fermi level are averaged over about 0.1 eV, so beside a steep edge they take in its tail.", "The rest of the states lies in shells that aren't named, such as most elements' outer s, or in no orbital, as between the atoms. Most metals' empty p shells aren't projected on, so their neighbours' counts and shares take in part of that weight.", "The remaining notes are on the crystal's structure and ground state.", "r²SCAN can give a metal moments that are too large, or that the real one lacks, and can choose the wrong order.", "r²SCAN's large moments on V made several metals' volumes over 5% too large in our tests."], "values": {"filled_shells": {"V 3d": {"electrons_per_atom": 3.8, "centre_eV": -1.98, "lower_mark_eV": -4.8, "upper_mark_eV": -0.3}, "Rh 4d": {"electrons_per_atom": 8.2, "centre_eV": -3.12, "lower_mark_eV": -5.3, "upper_mark_eV": -1.1}, "Pd 4d": {"electrons_per_atom": 9.2, "centre_eV": -3.74, "lower_mark_eV": -5.3, "upper_mark_eV": -1.7}}, "states_at_the_fermi_level_per_eV_per_atom": 0.77, "mean_states_per_eV_per_atom_in_ranges_from_the_fermi_level": {"−1.5 to 0 eV": 0.94, "−0.3 to 0 eV": 0.79, "0 to 0.3 eV": 0.86, "0 to 1.5 eV": 1.11}, "shares_at_the_fermi_level_percent": {"V 3d": 56, "Rh 4d": 17, "Pd 4d": 14, "the rest": 12}, "states_at_the_fermi_level_per_eV_per_atom_of_its_element": {"V 3d": 1.15, "Rh 4d": 0.51, "Pd 4d": 0.29}}, "structure": {"cell": {"a": 3.816, "b": 3.891, "c": 15.29}, "sites": [["V", "2a", 0, 0, 0], ["V", "4j", 0.5, 0, 0.3616], ["Rh", "4i", 0, 0, 0.2514], ["Pd", "2c", 0.5, 0.5, 0], ["Pd", "4j", 0.5, 0, 0.1216]], "relaxed_in": "r²SCAN", "starting_structure": "a calculated one from the Alexandria database"}, "ground_state": {"method": "r²SCAN", "program": "our DFT code", "energy_above_hull_meV_per_atom": 81, "magnetic_order": "antiferromagnetic"}, "notes_on_the_results": {"notes": ["Within 1.5 eV of the Fermi level the density of states, per eV and atom and averaged over about 0.1 eV, is highest (1.34) at +1.00 eV. Within 1.5 eV of the Fermi level it is lowest (0.76) at −0.05 eV."]}, "run_times": {"this_property": ["Our DFT code, r²SCAN single point with density of states (16 atoms, 245 k-points, 1,404-point k-mesh for the density of states, spin-polarised): 5.4 min on 16 vCPUs (Intel Xeon)."]}}